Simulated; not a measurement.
{"formula": "LiNdSn", "space_group": "P6_3mc", "property": "shifts of the vibrations at Γ with pressure", "method": {"name": "harmonic modes at Γ, from force constants by perturbation theory in r²SCAN, in cells with 2% less and more volume, with the shape and atoms relaxed", "program": "Our DFT code, with our own scripts for the modes and their slopes", "known_error": "In our only test on a metal, Sb, the slope was nearly twice the measured one, while in 14 insulators without moments, half of 62 measured slopes, all under 10 cm⁻¹ per GPa, were met within 0.4."}, "notes": ["A Grüneisen parameter is −d ln ν/d ln V, and a slope is that times the frequency over the bulk modulus, both at zero pressure and 0 K.", "Under 50 cm⁻¹ neither a Grüneisen parameter nor a slope counts as a value, since a small error in the forces can change them much.", "In our tests, two codes' Grüneisen parameters differed by up to 0.15 for lines above 170 cm⁻¹, and mostly by up to 0.4 for those from 90 to 150, and none under 90 was compared. For a line near 90 cm⁻¹ that pressure softens fast, they were −5.9 and −4.4.", "In our tests on 20 non-magnetic metals in r²SCAN, 1.5 times the k-points along each axis changed the highest line's Grüneisen parameter by 3% or less in 18, and by 10 and 14% in the other two.", "The k-points can move a metal's low modes far: in our tests a denser mesh raised one by half in one metal, and made a large imaginary one real in another.", "Our tests of these vibrations against measurement had no crystal with a partly filled 4f shell in the core.", "The values leave out spin–orbit coupling.", "The remaining notes are on the crystal's structure and ground state.", "Nd is calculated as trivalent, with its 4f electrons held in the core, so their moment and levels are left out. Its PAW file is pslibrary's, regenerated with an added f projector that was set by agreement with VASP.", "The ground state's values with spin–orbit coupling are our DFT code's without it, plus the changes that VASP finds in r²SCAN, since our DFT code can't add it with our PAW files that hold 4f electrons in the core."], "caution": "Some of these results are doubtful; see the notes after them.", "values": {"highest_mode_slope_cm-1_per_GPa": 8.8, "highest_mode_gruneisen_parameter": 1.14, "least_gruneisen_parameter_of_modes_from_50_cm-1": 0.7, "modes": [{"frequency_cm-1": 31, "symmetry": "E2", "allowed_in": "Raman", "gruneisen_parameter": null, "slope_cm-1_per_GPa": null, "kinetic_energy_and_motion": "Nd 62%, Sn 26%"}, {"frequency_cm-1": 53, "symmetry": "A1", "allowed_in": "Raman and infrared", "gruneisen_parameter": 3.0, "slope_cm-1_per_GPa": 3.1, "kinetic_energy_and_motion": "Nd 67%, Sn 25%"}, {"frequency_cm-1": 72, "symmetry": "E1", "allowed_in": "Raman and infrared", "gruneisen_parameter": 1.9, "slope_cm-1_per_GPa": 2.7, "kinetic_energy_and_motion": "Sn 51%, Nd 48%"}, {"frequency_cm-1": 76, "symmetry": "B2", "allowed_in": "neither Raman nor infrared", "gruneisen_parameter": 1.6, "slope_cm-1_per_GPa": 2.3, "kinetic_energy_and_motion": "Nd 97%"}, {"frequency_cm-1": 79, "symmetry": "E2", "allowed_in": "Raman", "gruneisen_parameter": 1.5, "slope_cm-1_per_GPa": 2.3, "kinetic_energy_and_motion": "Nd 88%"}, {"frequency_cm-1": 80, "symmetry": "A1", "allowed_in": "Raman and infrared", "gruneisen_parameter": 2.2, "slope_cm-1_per_GPa": 3.4, "kinetic_energy_and_motion": "Nd 77%, Sn 20%"}, {"frequency_cm-1": 80, "symmetry": "E2", "allowed_in": "Raman", "gruneisen_parameter": 1.7, "slope_cm-1_per_GPa": 2.5, "kinetic_energy_and_motion": "Nd 84%, Sn 15%"}, {"frequency_cm-1": 80, "symmetry": "A2", "allowed_in": "neither Raman nor infrared", "gruneisen_parameter": 1.6, "slope_cm-1_per_GPa": 2.5, "kinetic_energy_and_motion": "Nd 97%"}, {"frequency_cm-1": 81, "symmetry": "B1", "allowed_in": "neither Raman nor infrared", "gruneisen_parameter": 1.8, "slope_cm-1_per_GPa": 2.8, "kinetic_energy_and_motion": "Sn 85%"}, {"frequency_cm-1": 83, "symmetry": "A1", "allowed_in": "Raman and infrared", "gruneisen_parameter": 3.1, "slope_cm-1_per_GPa": 4.9, "kinetic_energy_and_motion": "Sn 49%, Nd 44%"}, {"frequency_cm-1": 84, "symmetry": "E2", "allowed_in": "Raman", "gruneisen_parameter": 1.6, "slope_cm-1_per_GPa": 2.5, "kinetic_energy_and_motion": "Nd 86%"}, {"frequency_cm-1": 87, "symmetry": "E1", "allowed_in": "Raman and infrared", "gruneisen_parameter": 1.4, "slope_cm-1_per_GPa": 2.2, "kinetic_energy_and_motion": "Sn 57%, Nd 43%"}, {"frequency_cm-1": 92, "symmetry": "E2", "allowed_in": "Raman", "gruneisen_parameter": 1.9, "slope_cm-1_per_GPa": 3.3, "kinetic_energy_and_motion": "Sn 77%, Nd 21%"}, {"frequency_cm-1": 93, "symmetry": "B2", "allowed_in": "neither Raman nor infrared", "gruneisen_parameter": 1.8, "slope_cm-1_per_GPa": 3.2, "kinetic_energy_and_motion": "Sn 96%"}, {"frequency_cm-1": 94, "symmetry": "E1", "allowed_in": "Raman and infrared", "gruneisen_parameter": 2.1, "slope_cm-1_per_GPa": 3.8, "kinetic_energy_and_motion": "Sn 81%, Nd 15%"}, {"frequency_cm-1": 99, "symmetry": "A2", "allowed_in": "neither Raman nor infrared", "gruneisen_parameter": 1.5, "slope_cm-1_per_GPa": 2.8, "kinetic_energy_and_motion": "Sn 96%"}, {"frequency_cm-1": 100, "symmetry": "E2", "allowed_in": "Raman", "gruneisen_parameter": 1.6, "slope_cm-1_per_GPa": 3.1, "kinetic_energy_and_motion": "Sn 79%, Nd 19%"}, {"frequency_cm-1": 101, "symmetry": "B1", "allowed_in": "neither Raman nor infrared", "gruneisen_parameter": 0.9, "slope_cm-1_per_GPa": 1.8, "kinetic_energy_and_motion": "Sn 51%, Nd 48%"}, {"frequency_cm-1": 102, "symmetry": "A1", "allowed_in": "Raman and infrared", "gruneisen_parameter": 2.1, "slope_cm-1_per_GPa": 4.1, "kinetic_energy_and_motion": "Sn 63%, Nd 36%"}, {"frequency_cm-1": 102, "symmetry": "E1", "allowed_in": "Raman and infrared", "gruneisen_parameter": 0.7, "slope_cm-1_per_GPa": 1.4, "kinetic_energy_and_motion": "Nd 61%, Sn 38%"}, {"frequency_cm-1": 105, "symmetry": "B1", "allowed_in": "neither Raman nor infrared", "gruneisen_parameter": 1.1, "slope_cm-1_per_GPa": 2.3, "kinetic_energy_and_motion": "Sn 79%, Nd 19%"}, {"frequency_cm-1": 107, "symmetry": "E1", "allowed_in": "Raman and infrared", "gruneisen_parameter": 1.3, "slope_cm-1_per_GPa": 2.7, "kinetic_energy_and_motion": "Nd 88%"}, {"frequency_cm-1": 110, "symmetry": "E2", "allowed_in": "Raman", "gruneisen_parameter": 1.8, "slope_cm-1_per_GPa": 3.8, "kinetic_energy_and_motion": "Sn 73%, Nd 26%"}, {"frequency_cm-1": 112, "symmetry": "B1", "allowed_in": "neither Raman nor infrared", "gruneisen_parameter": 1.6, "slope_cm-1_per_GPa": 3.5, "kinetic_energy_and_motion": "Nd 76%, Sn 23%"}, {"frequency_cm-1": 115, "symmetry": "E1", "allowed_in": "Raman and infrared", "gruneisen_parameter": 1.8, "slope_cm-1_per_GPa": 4.0, "kinetic_energy_and_motion": "Sn 55%, Nd 44%"}, {"frequency_cm-1": 123, "symmetry": "E1", "allowed_in": "Raman and infrared", "gruneisen_parameter": 2.0, "slope_cm-1_per_GPa": 4.8, "kinetic_energy_and_motion": "Sn 56%, Nd 43%"}, {"frequency_cm-1": 125, "symmetry": "B1", "allowed_in": "neither Raman nor infrared", "gruneisen_parameter": 2.0, "slope_cm-1_per_GPa": 4.8, "kinetic_energy_and_motion": "Sn 56%, Nd 42%"}, {"frequency_cm-1": 126, "symmetry": "E2", "allowed_in": "Raman", "gruneisen_parameter": 1.0, "slope_cm-1_per_GPa": 2.5, "kinetic_energy_and_motion": "Sn 98%"}, {"frequency_cm-1": 126, "symmetry": "A1", "allowed_in": "Raman and infrared", "gruneisen_parameter": 1.1, "slope_cm-1_per_GPa": 2.6, "kinetic_energy_and_motion": "Sn 95%"}, {"frequency_cm-1": 136, "symmetry": "B1", "allowed_in": "neither Raman nor infrared", "gruneisen_parameter": 1.1, "slope_cm-1_per_GPa": 2.9, "kinetic_energy_and_motion": "Nd 95%"}, {"frequency_cm-1": 191, "symmetry": "E1", "allowed_in": "Raman and infrared", "gruneisen_parameter": 1.35, "slope_cm-1_per_GPa": 5.0, "kinetic_energy_and_motion": "Li 96%"}, {"frequency_cm-1": 192, "symmetry": "B1", "allowed_in": "neither Raman nor infrared", "gruneisen_parameter": 1.27, "slope_cm-1_per_GPa": 4.7, "kinetic_energy_and_motion": "Li 96%"}, {"frequency_cm-1": 202, "symmetry": "A1", "allowed_in": "Raman and infrared", "gruneisen_parameter": 1.37, "slope_cm-1_per_GPa": 5.3, "kinetic_energy_and_motion": "Li 85%"}, {"frequency_cm-1": 207, "symmetry": "E2", "allowed_in": "Raman", "gruneisen_parameter": 1.26, "slope_cm-1_per_GPa": 5.0, "kinetic_energy_and_motion": "Li 86%"}, {"frequency_cm-1": 209, "symmetry": "B1", "allowed_in": "neither Raman nor infrared", "gruneisen_parameter": 1.89, "slope_cm-1_per_GPa": 7.6, "kinetic_energy_and_motion": "Li 97%"}, {"frequency_cm-1": 218, "symmetry": "A1", "allowed_in": "Raman and infrared", "gruneisen_parameter": 1.8, "slope_cm-1_per_GPa": 7.5, "kinetic_energy_and_motion": "Li 92%"}, {"frequency_cm-1": 381, "symmetry": "E2", "allowed_in": "Raman", "gruneisen_parameter": 1.13, "slope_cm-1_per_GPa": 8.2, "kinetic_energy_and_motion": "Li 97%"}, {"frequency_cm-1": 382, "symmetry": "A2", "allowed_in": "neither Raman nor infrared", "gruneisen_parameter": 1.13, "slope_cm-1_per_GPa": 8.3, "kinetic_energy_and_motion": "Li 98%"}, {"frequency_cm-1": 382, "symmetry": "B2", "allowed_in": "neither Raman nor infrared", "gruneisen_parameter": 1.13, "slope_cm-1_per_GPa": 8.3, "kinetic_energy_and_motion": "Li 97%"}, {"frequency_cm-1": 384, "symmetry": "E1", "allowed_in": "Raman and infrared", "gruneisen_parameter": 1.13, "slope_cm-1_per_GPa": 8.3, "kinetic_energy_and_motion": "Li 97%"}, {"frequency_cm-1": 386, "symmetry": "E2", "allowed_in": "Raman", "gruneisen_parameter": 1.08, "slope_cm-1_per_GPa": 8.0, "kinetic_energy_and_motion": "Li 99%"}, {"frequency_cm-1": 390, "symmetry": "E1", "allowed_in": "Raman and infrared", "gruneisen_parameter": 1.11, "slope_cm-1_per_GPa": 8.3, "kinetic_energy_and_motion": "Li 98%"}, {"frequency_cm-1": 393, "symmetry": "E2", "allowed_in": "Raman", "gruneisen_parameter": 1.23, "slope_cm-1_per_GPa": 9.3, "kinetic_energy_and_motion": "Li 98%"}, {"frequency_cm-1": 396, "symmetry": "A1", "allowed_in": "Raman and infrared", "gruneisen_parameter": 1.16, "slope_cm-1_per_GPa": 8.8, "kinetic_energy_and_motion": "Li 100%"}, {"frequency_cm-1": 397, "symmetry": "E1", "allowed_in": "Raman and infrared", "gruneisen_parameter": 1.17, "slope_cm-1_per_GPa": 8.9, "kinetic_energy_and_motion": "Li 98%"}, {"frequency_cm-1": 403, "symmetry": "B1", "allowed_in": "neither Raman nor infrared", "gruneisen_parameter": 1.14, "slope_cm-1_per_GPa": 8.8, "kinetic_energy_and_motion": "Li 99%"}], "bulk_modulus_GPa": 52, "percent_change_of_axes_for_1_percent_of_volume": {"a": 0.31, "c": 0.38}}, "structure": {"cell": {"a": 9.513, "c": 7.733}, "sites": [["Li", "2b", "1/3", "2/3", 0], ["Li", "6c", 0.1667, 0.8333, 0.3908], ["Nd", "2a", 0, 0, 0.177], ["Nd", "6c", 0.4894, 0.5106, 0.682], ["Sn", "2b", "1/3", "2/3", 0.4145], ["Sn", "6c", 0.1667, 0.8333, 0.9463]], "relaxed_in": "r²SCAN", "starting_structure": "a calculated one from the Materials Project"}, "ground_state": {"method": "r²SCAN", "program": "our DFT code", "energy_above_hull_meV_per_atom": 0, "magnetic_order_without_4f_moments": "none"}, "notes_on_the_results": {"notes": ["If it's really a metal, free electrons largely hide the infrared lines.", "A separate calculation of its harmonic spectrum, by frozen waves, found no imaginary mode at its own wavevectors."]}, "run_times": {"this_property": ["Our DFT code, r²SCAN relaxation in a fixed cell, 5 runs (24 atoms, 189 k-points): from 42 s (1 step) to 2.4 min (4 steps) on 16 vCPUs (Intel Xeon), summing to 7.8 min.", "Our DFT code, r²SCAN DFPT Γ-point phonons with their ground state, 3 runs (24 atoms, 189 k-points): 47 min to 1.7 h each on 16 vCPUs, summing to 4.2 h.", "Together these used 69 vCPU-hours."]}}